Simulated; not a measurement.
{"formula": "BaAg2S2", "space_group": "P-3m1", "property": "electric field gradients and quadrupole couplings", "method": {"name": "r²SCAN", "program": "dft", "known_error": "In our tests on 74 crystals, 83 quadrupole couplings of various elements lay typically 10% from the measured ones, and within 25% four times in five, though small ones can be far off."}, "notes": ["The gradients are for atoms at rest. Vzz is the tensor's principal value of largest size. A coupling is the size of eQVzz/h, for the isotope's tabulated quadrupole moment Q (Stone, IAEA, INDC(NDS)-0833, 2021).", "The remaining notes are on the crystal's structure and ground state.", "A real form can lie above another if it is made at high pressure or temperature. DFT can also misrank two forms, as r²SCAN puts rutile above anatase, and hcp Co above bcc.", "r²SCAN puts Cu's and Ag's filled d levels too high, so such a compound's gap is typically 0.6 to 1.1 eV too narrow, and can close."], "caution": "The crystal's structure or ground state is in some doubt; see the notes after the results.", "structure": {"cell": {"a": 4.385, "c": 7.239}, "sites": [["Ag", "2d", "1/3", "2/3", 0.3761], ["Ba", "1a", 0, 0, 0], ["S", "2d", "1/3", "2/3", 0.7441]], "relaxed_in": "r²SCAN", "starting_structure": "a measured one from the Crystallography Open Database"}, "values": {"sites": {"Ag": {"Vzz_1e21_V_per_m2": 0.82, "asymmetry": 0.0}, "Ba": {"Vzz_1e21_V_per_m2": -1.8, "asymmetry": 0.0, "isotope": "137Ba", "quadrupole_coupling_size_MHz": 10.3, "highest_NQR_line_MHz": 5.14}, "S": {"Vzz_1e21_V_per_m2": -0.018, "asymmetry": 0.0, "Vzz_axis": "along c (towards a neighbouring Ag)", "isotope": "33S", "quadrupole_coupling_size_MHz": 0.03, "highest_NQR_line_MHz": 0.015}}}, "ground_state": {"method": "r²SCAN", "program": "dft", "energy_above_hull_meV_per_atom": 26, "magnetic_order": "none"}, "notes_on_the_results": {"notes": ["By Löwdin's projections, S's p orbital along the axis of Vzz holds 1.64 electrons, and the two across it 1.64 each on average. These counts move charge from anions to cations, so they compare only between sites with like neighbours, and to about 0.03 electron. So small an imbalance says little about the gradient.", "The remaining notes are on the crystal's structure and ground state.", "The crystal lies 26 meV per atom above another structure of this formula, one from our own calculations in space group R-3."]}, "run_times": {"this_property": ["r²SCAN single point with electric field gradients (5 atoms, 375 k-points): 6 s on 4 vCPUs (Intel Xeon).", "r²SCAN single point (5 atoms, 375 k-points): 4 s on 4 vCPUs (AMD EPYC).", "Together these used 40 vCPU-seconds."]}}